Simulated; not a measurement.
{"formula": "Cs2AgSbCl6", "space_group": "Fm-3m", "property": "relaxed structure and ground state", "method": {"name": "PBE+D3", "program": "dft", "in_general": "The crystal is relaxed with density functional theory in a plane-wave PAW code, using PBE+D3, with spin. That is PBE, a GGA functional, with the D3(BJ) correction for dispersion forces. DFT starts from a learned potential's guess (PET-MAD or PET-OMat) where that lies near the starting structure, and from the starting structure too where the guess goes far. A few collinear magnetic orders are tried wherever a moment survives, and the relaxation keeps the starting symmetry unless such an order lowers it. All this is at 0 K, for perfectly ordered crystals, without zero-point energy, spin–orbit coupling or a Hubbard U."}, "values": {"volume_Å3_per_atom": 30.56, "density_g_per_cm3": 3.85, "formation_energy_eV_per_atom": -1.43, "band_gap_eV": 1.3, "least_direct_gap_eV": 2.35, "magnetic_order": "none"}, "structure": {"cell": {"a": 10.692}, "sites": [["Cs", "8c", 0.25, 0.25, 0.25], ["Ag", "4a", 0, 0, 0], ["Sb", "4b", 0.5, 0.5, 0.5], ["Cl", "24e", 0.2516, 0, 0]], "relaxed_in": "PBE+D3", "starting_structure": "a measured one from the Crystallography Open Database", "before_relaxation": {"space_group": "Fm-3m", "cell": {"a": 10.664}, "sites": [["Cs", "8c", 0.25, 0.25, 0.25], ["Ag", "4a", 0, 0, 0], ["Sb", "4b", 0.5, 0.5, 0.5], ["Cl", "24e", 0.2537, 0, 0]]}}, "measured": ["Measured at 213 K: a = 10.664 Å (Tran et al., Materials Horizons, 2017; COD 1546185). The relaxed volume is 0.8% larger. In the measured cell, the relaxed fractional coordinates put every atom within 0.03 Å of its measured place."], "notes_on_the_results": {"notes": ["Relaxed Cs₂AgSbCl₆: space group Fm-3m, 10 atoms in the primitive cell, 30.56 Å³ per atom, 3.85 g/cm³", "Neighbours: Cs has 12 Cl at 3.78 Å [CsCl₁₂ cuboctahedron]. Ag has 6 Cl at 2.69 Å [AgCl₆ octahedron]. Sb has 6 Cl at 2.66 Å [SbCl₆ octahedron]. Cl has 1 Sb at 2.66 Å, 1 Ag at 2.69 Å (Sb–Cl–Ag 180°) and 4 Cs at 3.78 Å.", "Formation energy: −1.430 eV per atom, from bcc Cs (space group Im-3m), fcc Ag (space group Fm-3m), rhombohedral Sb (space group R-3m) and Cl₂ molecules.", "Magnetism: no moments survive from a start with parallel spins.", "Band gap (PBE+D3): 1.30 eV, indirect, from X to L. The least direct gap is 2.35 eV, at a point near k = (0.78, 0.44, 0.22). Here k is in the reciprocal axes of the conventional cell."]}, "run_times": {"this_calculation": ["PBE+D3 single point, 2 runs (10 atoms): 6 s (3×3×3 k-mesh, spin-polarised) and 9 s (5×5×5 k-mesh) on 4 vCPUs (Intel Xeon).", "PBE+D3 relaxation (10 atoms, 3×3×3 k-mesh, 4 steps): 7 s on 4 vCPUs (AMD EPYC).", "PBE+D3 single point with band energies, 2 runs (10 atoms, 3×3×3 k-mesh): 8 s (bands at 22 k-points) and 18 s (bands at 14 k-points) on 4 vCPUs (Intel Xeon).", "s-dftd3, D3 dispersion energies at several volumes (10 atoms): 1 s on 4 vCPUs (Intel Xeon).", "Together these used 3.3 vCPU-minutes."]}}